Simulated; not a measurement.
{"formula": "Rh2O3", "space_group": "R-3c", "property": "relaxed structure and ground state", "method": {"name": "MS2", "program": "VASP 6.6.1", "in_general": "The crystal is relaxed with density functional theory in VASP, a plane-wave PAW code, using MS2, a meta-GGA functional, with spin. DFT starts from a learned potential's guess (PET-MAD or PET-OMat) where that lies near the starting structure, and from the starting structure too where the guess goes far. A few collinear magnetic orders are tried wherever a moment survives, and the relaxation keeps the starting symmetry unless such an order lowers it. All this is at 0 K, for perfectly ordered crystals, without zero-point energy, spin–orbit coupling, a Hubbard U or long-range dispersion forces. VASP gives the energies, forces and stresses, and our own optimiser moves the atoms and the cell, with the stress corrected for the finite cutoff. In our tests, runs on one structure settled in states up to 0.17 eV per atom apart, and volumes were up to 8% too small."}, "structure": {"cell": {"a": 5.13, "c": 13.909}, "sites": [["Rh", "12c", 0, 0, 0.1517], ["O", "18e", 0.3001, 0, 0.25]], "relaxed_in": "MS2", "starting_structure": "a calculated one from the Materials Project", "before_relaxation": {"space_group": "R-3c", "cell": {"a": 5.143, "c": 13.887}, "sites": [["Rh", "12c", 0, 0, 0.1508], ["O", "18e", 0.2999, 0, 0.25]]}}, "values": {"volume_Å3_per_atom": 10.57, "density_g_per_cm3": 7.98, "formation_energy_eV_per_atom": -0.944, "band_gap_eV": 1.43, "least_direct_gap_eV": 1.63, "magnetic_order": "none"}, "notes_on_the_results": {"notes": ["Relaxed Rh₂O₃: space group R-3c, 10 atoms in the primitive cell, 10.57 Å³ per atom, 7.98 g/cm³", "Neighbours: Rh has 6 O (3 at 2.04 and 3 at 2.06 Å) [RhO₆ octahedron, angles 81 to 100°]. O has 4 Rh (2 at 2.04 and 2 at 2.06 Å). The shortest Rh–Rh distance is 2.74 Å.", "Formation energy: −0.944 eV per atom, from fcc Rh (space group Fm-3m) and O₂ molecules.", "Magnetism: no moments survive from a start with parallel spins.", "Band gap (MS2): 1.43 eV, indirect, from Γ to the zone-boundary point k = (0, 0.5, 1). The least direct gap is 1.63 eV, at a point near k = (0, 0.25, 0.29). Here k is in the reciprocal axes of the conventional cell."]}, "run_times": {"this_calculation": ["VASP, MS2 single point, 2 runs (10 atoms): 87 s (4×4×4 k-mesh, spin-polarised, light settings) and 2.1 min (6×6×6 k-mesh) on 4 vCPUs.", "The learned potential PET-OMat, finite-difference Hessian to precondition DFT's relaxation (10 atoms): 8 s on 4 vCPUs (Intel Xeon).", "VASP, MS2 relaxation (10 atoms, 4×4×4 k-mesh, 4 steps): 3.4 min on 4 vCPUs (AMD EPYC).", "VASP, MS2 single point with band energies (10 atoms, 108 k-points, bands at 84 k-points): 7.3 min on 4 vCPUs (AMD EPYC).", "Together these used 58 vCPU-minutes."]}}